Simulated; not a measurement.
{"what": "Modifying a surface, as before an etch: O replaced by 2 F, on fluorinated wurtzite ZnO(0001), with 5.6 bridging F per nm²", "coverage": "1 exchange in the cell, which is 0.9 per nm², or 1/12 for each (1×1) cell of the unreconstructed face", "series": "The coverage changes, through 1, 2, 3, 4 and 6 in the cell.", "method": "Plane-wave PAW DFT in our DFT code, with a smooth cutoff centred on 570 eV, a Γ-centred 2×2 mesh, a dipole correction, and Gaussian smearing of 0.02 eV, extrapolated to zero. Slabs and gases were relaxed in r²SCAN+rVV10. RPBE, rev-vdW-DF2 and HSE06 are single points on the r²SCAN+rVV10 structures and lattice, and of those only rev-vdW-DF2 has dispersion. The cell keeps the untreated lattice, so a modified layer can be strained. Energies have no zero-point, thermal or spin–orbit terms, and none is a barrier. Each slab's energy had a search for lower electronic states, spin-polarised ones included (a lighter one in HSE06). Each gas is the lowest of a few shapes, in each functional's own lowest spin, which needn't be the measured ground state.", "starting_surface": "Zn₄₈F₆H₆O₄₈, over 108.1 Å². The slab was cut from the bulk crystal, with 4 bilayers, of which the lowest 2 are held. It has one F for every two top Zn, at places that were sought with the learned potential PET-MAD and ranked in r²SCAN+rVV10. Its back has H on half of the O, which fills its bands. The slab is undoped, so the field of the crystal's spontaneous polarisation isn't screened by carriers.", "search": "Basin hopping with short anneals, on the learned potentials PET-MAD-XS and PET-MAD-S (1.6), which have no spin, tried 5,531 structures, with the added atoms on the surface, in its bonds and beneath it. The surface's own atoms could move, but none was added or lost beyond the exchange, which fixes only the net composition. A structure didn't count if a molecule had come off, if two like added atoms had bonded, if one lay among the held atoms, or if it stood over 6 Å above the starting top. DFT calculated 16 of them and relaxed 11, with PET-MAD-S choosing the optimiser's steps. The lowest in this cell needn't be the real surface's form, nor one that it can reach.", "known_errors": "This surface's values haven't been checked against measurements. On elemental metals, r²SCAN+rVV10 overbound 14 measured adatoms by a mean 12% of their bonds (0.41 eV), and RPBE erred by 5%. Against nine measured enthalpies of reactions among main-group gases, the bare electronic energies were off by a mean 2% (0.16 eV) in r²SCAN+rVV10, 8% in RPBE, 5% in rev-vdW-DF2 and 2% in HSE06. Against four of tungsten's fluorides, which also lack spin–orbit coupling, r²SCAN+rVV10 overbound by a mean 7% (0.9 eV). Removal energies haven't been checked against measurements, and aren't etch rates. They can jump by several eV between coverages, with how well the hole heals. Of about 1,600 whose remaining atoms another calculation also reached, a fifth were over 10% lower with the rest in its lowest known form. RPBE's removal energies can be far below the others'. In one test each on Si, TiN and HfO₂, relaxing the slabs in RPBE at its own volume raised them by 1, 5 and 19% (up to 0.65 eV), which closed under a fifth of that difference. A second search, twice as hard and from another seed, ended over 0.05 eV a cell above or below the first in 3 of 78 plain overlayers, and in 33 of 76 rebuilt layers. Those 33 differed by a median 3% of the mean reaction energy (0.04 eV), and four by over 10%. On the same structures and one k-point, VASP differed from our DFT code by a mean 0.7% in both 173 reaction energies (0.01 eV) and 100 removal energies (0.03 eV). Lower structures can still have been missed. A rebuilt layer's shift of levels depends on the structure that its search ended in, which all the methods share. In 76 such layers a second search moved it by a mean 22% (0.24 eV) in r²SCAN+rVV10, and by up to 2 eV, with a change of sign. It moved 78 plain overlayers' shifts by a mean 4%, and seven of those by 0.05 to 0.5 eV.", "lowest_structure_in_r²SCAN+rVV10": "Back bonds broken in the cell, besides those of the atoms that were exchanged: 2 (2 of them to the starting surface's bridging OH, NHₓ or F). Added atoms that lie beneath a neighbour: 1. New bonds among the surface's own atoms: 2 Zn–F.", "reaction_energies_eV (negative is downhill)": [{"reaction": "O(surface) + 2 HF(g) → 2 F(surface) + H₂O(g)", "mean_from_the_starting_surface": {"r²SCAN+rVV10": -1.96, "RPBE": -1.37, "rev-vdW-DF2": -1.59, "HSE06": -1.7}, "methods_on_its_sign": "they agree"}, {"reaction": "O(surface) + F₂(g) → 2 F(surface) + 1/2 O₂(g)", "mean_from_the_starting_surface": {"r²SCAN+rVV10": -5.1, "RPBE": -4.4, "rev-vdW-DF2": -4.58, "HSE06": -4.9}, "methods_on_its_sign": "they agree"}], "taking_off_an_atom": {"about": "The energy to take one atom of the surface into the gas, alone or with ligands from within 5 Å. PET-MAD-S ranked up to 12 unlike atoms that have enough within that reach, mostly with only their own and the nearest others, and DFT relaxed what the easiest of those left behind. That had no further search, so each value is an upper bound on its reaction's energy in this cell. A lone atom was taken from a modified site. Bonds and moves are net changes, since a like atom can drop into the hole. Only these products were tried.", "from_this_surface": [{"leaves_as": "ZnF₂(g)", "its_unpaired_electrons_in_r²SCAN+rVV10": 0, "energy_eV": {"r²SCAN+rVV10": 4.4, "RPBE": 2.7, "rev-vdW-DF2": 3.68, "HSE06": 3.58}, "methods_on_the_sign": "they agree", "bonds_cut": {"Zn–O": 3, "Zn–F": 5}, "net_bonds_gained_by_the_rest": {"Zn–F": -1}, "its_ligands": "It had 1 of its 2 ligands, and took 1 from other atoms.", "atoms_tried": 12, "largest_move_of_the_rest_Å": 0.37}]}, "the_modified_layer": {"about": "All in r²SCAN+rVV10, as means over each group. For the surface's own atoms, two numbers are the values before and after the modification. Bonds are judged by distance. A back bond joins two of the starting surface's atoms, other than H and terminal groups, and counts as broken once it's 25% longer or another atom has gone into it. ICOHP (more negative for a stronger covalent bond, and not a bond energy) and the bond order ICOBI come from our DFT code's own, still provisional projection, and compare only between bonds of the same elements. Bader's charges are left out where their basins are in doubt. Löwdin's depend on the projection, and show only trends.", "added_atoms": [{"atoms": "1 F, bonded to 4 Zn, with at least one of those over 0.6 Å above it", "height_over_those_Å": -0.35, "Bader_charge_e": -0.8, "Löwdin_charge_e": -0.74, "F–Zn": {"length_Å": 2.204, "range_Å": [1.95, 2.31], "ICOHP_eV": -0.87, "ICOBI": 0.09}}, {"atoms": "1 F, bonded to 3 Zn", "height_over_those_Å": 0.98, "Bader_charge_e": -0.77, "Löwdin_charge_e": -0.72, "F–Zn": {"length_Å": 2.095, "range_Å": [2.03, 2.2], "ICOHP_eV": -1.16, "ICOBI": 0.13}}], "lowest_and_highest_added_atom_over_the_starting_top_Å": [-1.99, 0.0], "mean_distance_to_the_nearest_like_added_atom_Å": {"F": 2.66}, "the_surface's_atoms": [{"atoms": "3 Zn, bonded to 1 F of the added atoms", "rise_Å": 0.05, "Bader_charge_e": [1.33, 1.38], "change_of_Löwdin_charge_e": 0.03, "back_bonds_an_atom": {"before": 4.3, "kept": 3.7, "lost_in_the_exchange": 0.7, "new": {"F": 0.3}}, "kept_back_bonds": {"to": "F, O", "length_Å": [2.019, 2.018], "ICOHP_eV": [-1.73, -1.71], "ICOBI": [0.221, 0.214]}}, {"atoms": "2 Zn, bonded to 2 F of the added atoms", "rise_Å": 0.34, "Bader_charge_e": [1.35, 1.45], "change_of_Löwdin_charge_e": 0.04, "back_bonds_an_atom": {"before": 4.5, "kept": 3.5, "lost_in_the_exchange": 1.0, "new": {"F": 0.5}}, "kept_back_bonds": {"to": "F, O", "length_Å": [2.043, 2.081], "ICOHP_eV": [-1.55, -1.4], "ICOBI": [0.195, 0.174]}}], "broken_back_bonds_in_the_cell": 2}, "levels_eV": {"about": "The edges are the highest filled and lowest empty levels on the mesh, from the vacuum over the top face. The whole slab's are often states of its untreated back, so the upper half's take only levels with a third or more of their weight above about the starting slab's middle, and can jump by 1 eV or more as a level crosses that share. They are a thin slab's, which may be surface states, and aren't the bulk's ionisation energy or electron affinity.", "edges": {"r²SCAN+rVV10": {"before": {"whole_slab": [-6.83, -5.19], "upper_half": [-6.83, -5.19]}, "after": {"whole_slab": [-7.0, -5.36], "upper_half": [-7.0, -5.36]}}, "HSE06": {"before": {"whole_slab": [-7.66, -4.72], "upper_half": [-7.66, -4.72]}, "after": {"whole_slab": [-7.86, -4.92], "upper_half": [-7.86, -4.92]}}}, "rise_of_the_vacuum_level_over_the_held_atoms'_potential": {"r²SCAN+rVV10": 0.19, "RPBE": 0.18, "rev-vdW-DF2": 0.17, "HSE06": 0.23}}, "other_structures": {"others_that_r²SCAN+rVV10_relaxed_to_within_0.01_to_0.2_eV_a_cell": 1, "some_with_other_sites_or_bonds (which needn't be the next lowest)": [{"r²SCAN+rVV10_energy_above_this_one_eV_a_cell": 0.29, "added_atoms": "1 F bonded to 2 Zn; 1 F bonded to 3 Zn, with at least one of those over 0.6 Å above it. Broken bonds of the surface's own: 0."}, {"r²SCAN+rVV10_energy_above_this_one_eV_a_cell": 1.0, "added_atoms": "2 F bonded to 3 Zn. Broken bonds of the surface's own: 0."}]}, "structure": {"about": "Relaxed in r²SCAN+rVV10, in Cartesian Å, and without its 54 deepest atoms.", "cell": [[11.174, 0.0, 0.0], [-5.587, 9.677, 0.0], [0.0, 0.0, 30.0]], "added": ["F -2.95 7.87 12.64", "F 7.33 6.36 10.65"], "others": ["F 5.24 3.08 12.72", "F 0.05 6.33 12.71", "F 10.96 0.15 12.67", "F -0.17 9.56 12.65", "F 5.53 6.40 12.59", "F 8.21 4.81 12.59", "Zn 6.31 4.63 11.79", "Zn 6.41 8.13 11.76", "Zn -1.85 6.38 11.75", "Zn 0.77 8.02 11.53", "Zn 6.21 1.46 11.52", "Zn -1.92 9.42 11.45", "Zn 0.83 4.98 11.37", "Zn 0.75 1.53 11.35", "Zn 3.71 3.12 11.34", "Zn 9.36 0.05 11.33", "Zn 3.89 6.45 11.25", "Zn 9.04 3.38 11.25", "O 1.75 3.23 11.04", "O 1.87 9.62 10.94", "O 1.97 6.50 10.87", "O -3.80 9.67 10.83", "O 7.20 3.05 10.83", "O 10.08 1.78 10.76", "O -1.00 4.83 10.72", "O 4.68 8.12 10.71", "O 4.57 4.74 10.70", "O 4.40 1.44 10.69", "O -1.01 7.87 10.69", "Zn 1.79 3.20 8.96", "Zn 1.80 9.64 8.95", "Zn -3.78 9.64 8.89", "Zn 1.84 6.45 8.88", "Zn 7.31 3.15 8.88", "Zn -1.02 8.00 8.78", "Zn -1.02 4.82 8.78", "Zn 10.12 1.64 8.77", "Zn 4.56 4.78 8.76", "Zn 4.59 8.07 8.76", "Zn 4.53 1.53 8.76", "Zn 7.38 6.40 8.70", "O 0.86 1.60 8.25", "O 0.89 4.82 8.25", "O 0.89 8.04 8.22", "O 6.42 1.52 8.22", "O 6.44 4.77 8.20", "O 6.47 8.04 8.20", "O 9.21 0.00 8.16", "O 3.59 3.17 8.16", "O 9.16 3.23 8.15", "O 3.66 6.43 8.15", "O -1.98 9.59 8.12", "O -1.95 6.40 8.11"]}, "run_times": ["r²SCAN+rVV10 relaxation of the starting surface in our DFT code, with other functionals' single points (108 atoms): 796 s on 16 vCPUs (AMD EPYC).", "r²SCAN+rVV10 relaxations of a gas in our DFT code, with other functionals' single points, 5 runs (2 to 3 atoms): 143 to 1,851 s each on 8 vCPUs (AMD EPYC, Intel Xeon).", "r²SCAN+rVV10 relaxations with the treatment undone, in our DFT code (108 atoms): 396 s on 16 vCPUs (Intel Xeon).", "HSE06 single points in our DFT code, from r²SCAN+rVV10's states (108 atoms): 33 s on one H200.", "basin hopping on the learned potentials PET-MAD-XS and PET-MAD-S (1.6), 2 runs (109 atoms): 1,036 to 1,132 s each on 16 vCPUs (AMD EPYC, Intel Xeon).", "r²SCAN+rVV10 relaxations of a coverage's candidates in our DFT code, with other functionals' single points (109 atoms): 3,938 s on 16 vCPUs (AMD EPYC 9755).", "r²SCAN+rVV10 relaxations of the surfaces that products leave behind, in our DFT code, with other functionals' single points (106 atoms): 510 s on 16 vCPUs (AMD EPYC).", "HSE06 single points in our DFT code, from r²SCAN+rVV10's states (109 atoms): 1,193 s on 32 vCPUs (Intel Xeon)."]}